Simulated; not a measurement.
{"formula": "SnS", "space_group": "Pnma", "property": "relaxed structure and ground state", "method": {"name": "B3LYP", "program": "dft", "in_general": "The crystal is relaxed with density functional theory in a plane-wave PAW code, using B3LYP, a hybrid functional that was fitted to molecules, with a fifth of exact exchange, with spin. DFT starts from a learned potential's guess (PET-MAD or PET-OMat) where that lies near the starting structure, and from the starting structure too where the guess goes far. A few collinear magnetic orders are tried wherever a moment survives, and the relaxation keeps the starting symmetry unless such an order lowers it. All this is at 0 K, for perfectly ordered crystals, without zero-point energy, spin–orbit coupling, a Hubbard U or long-range dispersion forces. Here r²SCAN relaxes each crystal first and searches its magnetic orders. B3LYP then relaxes it again on a coarser k-mesh, and its energy is corrected to the usual mesh by the change that r²SCAN shows between the two. In HSE06, where we tested it, that leaves an error of about 2 meV per atom in an insulator, and up to 20 in a metal. Where both functionals give a crystal no moments and a gap of over 0.15 eV, and r²SCAN shows that the coarser mesh displaces its structure, that is corrected in the same way."}, "caution": "Some of these results are doubtful; see the notes after them.", "structure": {"cell": {"a": 12.592, "b": 3.986, "c": 4.891}, "sites": [["Sn", "4c", 0.1346, 0.25, 0.1634], ["S", "4c", 0.3362, 0.25, 0.0151]], "relaxed_in": "B3LYP", "starting_structure": "a measured one from the Crystallography Open Database", "before_relaxation": {"space_group": "Pnma", "cell": {"a": 11.2, "b": 3.987, "c": 4.334}, "sites": [["Sn", "4c", 0.1194, 0.25, 0.1198], ["S", "4c", 0.3508, 0.25, 0.0207]]}}, "values": {"volume_Å3_per_atom": 30.69, "density_g_per_cm3": 4.08, "formation_energy_eV_per_atom": -0.462, "band_gap_eV": 2.55, "least_direct_gap_eV": 2.67, "magnetic_order": "none"}, "measured": ["Measured at an unlisted temperature: a = 11.200 Å, b = 3.987 Å and c = 4.334 Å (Zeitschrift für Kristallographie 148, 295, 1978; COD 8104281). The relaxed volume is 26.9% larger. In the measured cell, the relaxed fractional coordinates put every atom within 0.26 Å of its measured place."], "notes_on_the_results": {"notes": ["Relaxed SnS: space group Pnma, 8 atoms in the primitive cell, 30.69 Å³ per atom, 4.08 g/cm³", "Neighbours: Sn has 3 S (1 at 2.64 and 2 at 2.66 Å) [SnS₃ trigonal pyramid]. S has 3 Sn (1 at 2.64 and 2 at 2.66 Å). The shortest Sn–Sn distance is 3.99 Å.", "The strongest bonds, judged by their lengths, form layers, and the shortest contact between those is Sn–S at 4.07 Å.", "Formation energy: −0.462 eV per atom, from grey Sn (space group Fd-3m) and orthorhombic S₈ (space group Fddd).", "Magnetism: no moments.", "r²SCAN had relaxed the crystal to 25.53 Å³ per atom.", "Band gap (B3LYP): 2.55 eV, indirect, from Γ to a point near k = (0, 0.41, 0). The least direct gap is 2.67 eV, at Γ. On this structure r²SCAN's gap is 1.71 eV, and its least direct gap is 1.80 eV. Here k is in the reciprocal axes of the conventional cell."], "on_the_method": {"caveats": ["Its layers, chains or molecules are all but unbound in this functional, so its volume probably depends on where the relaxation stopped."]}}, "run_times": {"this_calculation": ["r²SCAN single point, 3 runs (8 atoms): from 5 s (30 k-points) to 32 s (50 k-points, spin-polarised) on 4 vCPUs (AMD EPYC), summing to 53 s.", "r²SCAN relaxation (8 atoms, 50 k-points, 9 steps): 57 s on 4 vCPUs (AMD EPYC).", "r²SCAN relaxation (8 atoms, 192 k-points, 8 steps): 45 s on 16 vCPUs (AMD EPYC).", "B3LYP relaxation, 2 runs (8 atoms): 52 s (30 k-points, 2 steps) and 6.4 min (24 k-points, 11 steps) on 16 vCPUs.", "r²SCAN single point with band energies, 2 runs (8 atoms, 40 k-points): 5 s (bands at 11 k-points) and 18 s (bands at 84 k-points) on 4 vCPUs (AMD EPYC).", "B3LYP single point with band energies (8 atoms, 36 k-points, bands at 2 k-points): 37 s on 16 vCPUs (Intel Xeon).", "Together these used 2.5 vCPU-hours."]}}